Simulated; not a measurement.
{"formula": "Tl2SnS3", "space_group": "C2/m", "property": "an insulator's gap by GW with its levels iterated, and r²SCAN's screening held", "method": {"name": "evGW₀, starting from the crystal as relaxed in r²SCAN+rVV10", "program": "VASP 6.6.1; our DFT code", "as_run": ["evGW₀, by VASP on top of our DFT code's G₀W₀, on the structure that r²SCAN+rVV10 relaxed in our DFT code, without spin–orbit coupling or phonons. The levels in G are iterated, while the orbitals and the screening stay r²SCAN's."], "by_quantity": ["band gap, least direct gap: evGW₀"], "in_general": "The quasiparticle levels are put back into the Green's function until they reproduce themselves, while the orbitals and the screening stay r²SCAN's. That suits s and p semiconductors, and fails where r²SCAN's bands are poor. Spin–orbit coupling and phonons are left out. On nine simple solids it missed measured gaps, with phonons' effect removed, by 0.1 eV on average and 0.4 at worst. Our DFT code calculates the first step and VASP the further cycles. Our own scripts extrapolate the first step in plane waves and k-points, add the cycles' change, and interpolate onto denser bands."}, "notes": ["evGW₀, by VASP on top of our DFT code's G₀W₀, on the structure that r²SCAN+rVV10 relaxed in our DFT code, without spin–orbit coupling or phonons. The levels in G are iterated, while the orbitals and the screening stay r²SCAN's."], "values": {"band_gap_by_evGW₀_in_eV": 1.97, "least_direct_gap_by_evGW₀_in_eV": 1.99}, "structure": {"cell": {"a": 22.97, "b": 3.851, "c": 7.376, "beta": 93.69}, "sites": [["Tl", "4i", 0.0076, 0, 0.2535], ["Tl", "4i", 0.1614, 0, 0.7854], ["Sn", "4i", 0.3496, 0, 0.7224], ["S", "4i", 0.2172, 0, 0.2815], ["S", "4i", 0.4099, 0, 0.4742], ["S", "4i", 0.4139, 0, 0.9874]], "relaxed_in": "r²SCAN+rVV10", "starting_structure": "a measured one from the Crystallography Open Database"}, "notes_on_the_results": {"notes": ["Band gap by evGW₀: 1.97 eV, indirect, from Γ to the zone-boundary point k = (0.5, 0.5, 0). The least direct gap is 1.99 eV, at Γ. Other k-points, in another valley or along a flat band, lie so near an edge in energy that whether the gap is direct is too close to tell. Taken at face value, the conduction band is 0.02 eV higher at Γ than at the zone-boundary point k = (0.5, 0.5, 0). Here k is in the reciprocal axes of the conventional cell.", "Between the two edge states r²SCAN gives a gap of 1.11 eV, one step of GW from it gives 1.86 and evGW₀ gives 1.97.", "One step keeps only the share Z of the correction, 0.76 at the top and 0.80 at the bottom, and iterating the levels restores part of the rest.", "Convergence: the first step is our DFT code's, extrapolated in its k-mesh and basis, with a remainder that is fitted to higher cutoffs in small cells. What the cycles add to it is VASP's, on 6 k-points with the screening cut off at 100 eV. The numerical error is about ±0.10 eV, its largest part from the first step's extrapolations.", "Spin–orbit coupling narrows r²SCAN's gap by 0.24 eV, which isn't included."], "on_the_method": {"caveats": ["The numerical error is about ±0.10 eV, its largest part from the first step's extrapolations."], "uncertainty_of_the_calculation": {"band gap": "0.1 eV"}}}, "run_times": {"this_calculation": ["Our DFT code, G₀W₀@r²SCAN quasiparticle energies with their ground state, 3 runs (12 atoms): from 11 s (4 k-points, 797 bands, 100 eV screening cutoff) to 25 s (10 k-points, 797 bands, 100 eV screening cutoff) on 4 vCPUs (AMD EPYC), summing to 57 s.", "Our DFT code, G₀W₀@r²SCAN quasiparticle energies with their ground state, 2 runs (12 atoms): 21 s (25 k-points, 797 bands, 100 eV screening cutoff) and 22 s (4 k-points, 1,649 bands, 165 eV screening cutoff) on 16 vCPUs.", "Our DFT code, G₀W₀@r²SCAN quasiparticle energies with their ground state (12 atoms, 4 k-points, 3,182 bands, 260 eV screening cutoff): 2.2 min on 60 vCPUs (AMD EPYC).", "Our DFT code, r²SCAN+rVV10 single point with band energies, 2 runs (12 atoms, 36 k-points): 5 s (bands at 2 k-points) and 7 s (bands at 10 k-points) on 4 vCPUs (AMD EPYC).", "Our DFT code, r²SCAN single point, 2 runs (12 atoms): 5 s (36 k-points) and 11 s (120 k-points) on 4 vCPUs (AMD EPYC).", "Our DFT code, r²SCAN single point with band energies (12 atoms, 36 k-points, bands at 75 k-points): 10 s on 16 vCPUs (AMD EPYC).", "Our DFT code, r²SCAN single point with band energies, 3 runs (12 atoms, 36 k-points): from 7 s (bands at 15 k-points) to 9 s (bands at 20 k-points) on 4 vCPUs, summing to 24 s.", "Our DFT code, r²SCAN+SOC single point with band energies (12 atoms, 36 k-points, with a search for the band edges over many further k-points): 14 s on 16 vCPUs (Intel Xeon)."]}}